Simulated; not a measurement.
{"formula": "NaInNpS4", "space_group": "Imma", "property": "orbital make-up of the electronic states", "method": {"name": "r²SCAN+rVV10, with Löwdin's projections of the states", "program": "our DFT code", "known_error": "In our tests on 61 crystals, our DFT code and VASP agreed within 0.05 eV on a centre and 1 point on a share nine times in ten, but another choice of orbitals often changes a share by 10 to 60% of itself, and typically moves a centre by 0.1 eV, or by 0.3 for an early metal's d and 0.7 for a metal's p."}, "notes": ["Our DFT code projects the states on free atoms' orbitals, made orthogonal by Löwdin's method, and our own script averages over energy, so counts and shares are approximate.", "A shell's centre is the mean energy of the middle 80% of its filled states, over all its element's atoms, and its marks are the means around their 10% and 90% points. Its count includes its share of the bonds, so a formally empty shell has one too.", "Energies are from the valence-band top, and states are counted down to −12 eV, or −17 for In 5s, In 5p, Np 6d and S 3p. A shell may have gaps between its marks, so its centre is a mean and needn't be a level. Weight in a distant band can pull a mark far out, and the centre too.", "In reality the 5f states of Np are much changed by spin–orbit coupling and by correlation, which are left out, so their figures are only a rough guide.", "The shares of the highest filled and the lowest empty state are means over any states that are degenerate with them. Those within 0.3 eV can differ, since a flatter band nearby can outweigh that state.", "The rest of the states lies in shells that aren't named, such as most elements' outer s, or in no orbital, as between the atoms. Most metals' empty p shells aren't projected on, so their neighbours' counts and shares take in part of that weight.", "The d shell of Np is wide enough to take in part of the neighbours' states, so its weight in the filled states can be too high.", "These states are calculated without spin–orbit coupling, which would split In 5p.", "The remaining notes are on the crystal's structure and ground state.", "A partly filled 5f shell has several states in r²SCAN, and a calculation can end in one that is up to 0.1 eV per atom above the lowest, with another gap and another ranking of the magnetic orders.", "The ground state's moments on neptunium are the spins alone, without the orbital moments that spin–orbit coupling brings. The real moments on neptunium, and their order, may be quite different, or they may vanish.", "r²SCAN puts the filled 5f levels of neptunium too high and the empty ones too low, so the real gap may be much wider than r²SCAN's.", "r²SCAN+rVV10 can choose the wrong magnetic order, or give one to a crystal that really has none."], "structure": {"cell": {"a": 7.712, "b": 8.261, "c": 11.079}, "sites": [["Na", "4e", 0, 0.25, 0.6422], ["In", "4c", 0.25, 0.25, 0.25], ["Np", "4a", 0, 0, 0], ["S", "8h", 0, 0.0365, 0.2447], ["S", "8i", 0.2265, 0.25, 0.0047]], "relaxed_in": "r²SCAN+rVV10", "starting_structure": "a calculated one from the Alexandria database"}, "values": {"filled_shells": {"In 5s": {"electrons_per_atom": 0.9, "centre_eV": -5.98, "lower_mark_eV": -12.4, "upper_mark_eV": -4.2}, "In 5p": {"electrons_per_atom": 1.5, "centre_eV": null, "lower_mark_eV": null, "upper_mark_eV": -2.0}, "Np 6d": {"electrons_per_atom": 2.2, "centre_eV": null, "lower_mark_eV": null, "upper_mark_eV": -1.4}, "Np 5f": {"electrons_per_atom": 3.9, "centre_eV": -0.62, "lower_mark_eV": -1.8, "upper_mark_eV": -0.1}, "S 3p": {"electrons_per_atom": 4.6, "centre_eV": -1.92, "lower_mark_eV": -3.8, "upper_mark_eV": -0.8}}, "shares_within_0.3_eV_of_the_valence_band_top_percent": {"Np 5f": 72, "S 3p": 25, "Np 6d": 1, "In 5p": 1, "the rest": 1}, "shares_within_0.3_eV_of_the_conduction_band_bottom_percent": {"Np 5f": 88, "S 3p": 5, "Np 6d": 3, "In 5s": 1, "the rest": 3}, "shares_of_the_highest_filled_state_percent": {"Np 5f": 67, "S 3p": 30, "In 5s": 1, "the rest": 2}, "shares_of_the_lowest_empty_state_percent": {"Np 5f": 93, "In 5s": 2, "S 3p": 1, "Np 6d": 1, "the rest": 3}}, "ground_state": {"method": "r²SCAN+rVV10", "program": "our DFT code", "energy_above_hull_meV_per_atom": 87, "magnetic_order": "antiferromagnetic"}, "notes_on_the_results": {"notes": ["Part of In 5p lies far down, among the s bands, which pull its lower mark down to −12.1 eV, and can pull its centre too, which comes out at −5.73 eV, so neither is given as a value.", "Part of Np 6d lies far down, among the s bands, which pull its lower mark down to −11.8 eV, and can pull its centre too, which comes out at −4.20 eV, so neither is given as a value."]}, "run_times": {"this_property": ["Our DFT code, r²SCAN+rVV10 single point with density of states (28 atoms, 4×4×4 k-mesh, 9×9×9 k-mesh for the density of states, spin-polarised): 26 min on 16 vCPUs (Intel Xeon)."]}}